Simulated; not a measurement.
{"material": "amorphous SiO₂/largely crystalline HfO₂ with an oxide layer of Tb, at 10.9×10¹⁴ cations/cm²", "family": "thinner and thicker dipole layers between amorphous silica and largely crystalline hafnia", "design": {"dopant": "Tb", "codopant": null, "share": 50, "cations": 12}, "added_cations_1e14_per_cm2": {"Tb": 10.88}, "method": "Learned potentials made this structure. NEP89 quenched the two films, and PET-MAD relaxed them, and then, with every mass set to 25 u, melted the middle of the stack at 5000 K, held it at 3200 K for 4.5 ps, cooled it to 1400 K in 9 ps and then to 100 K, and relaxed it. r²SCAN in our DFT code at 500 eV (PAW, Γ point, dipole correction) then relaxed it for up to 12 steps, towards 0.12 eV/Å. Atoms tagged 0 stayed where the potentials put them, and those tagged 2 moved as one body. The undoped stacks' and crystalline oxides' values were calculated beforehand in our DFT code, with the same PAW files. A threshold shift is the vacuum step of a blank, which is the same stack with a layer of HfO₂, less this stack's. The learned potential is poor for open 4f shells, so it melted Y in place of Tb, and only the DFT relaxation tells the two apart. There Tb is trivalent, with its 4f electrons held in the core, so their levels are left out of the gap. The blank's layer has as many cations as this one. What HSE06 adds to the blank is taken from a blank with eight. No cell was tested for whether bonds still join the silica to the hafnia.", "check_against_measurements": "At this dose the method failed its check. With La, Al and Y, mean shifts from the blank were 0.37 V off, where predicting no shift gives 0.29, though the three came out in the measured order. From the stack with no layer, which wasn't the check's zero, they were 0.20 V off. The measured values were interpolated or scaled from other doses, and the other elements and quantities are unchecked at this one. No measured shift was compared for Tb.", "limits": "There is no silicon channel, gate metal or fixed charge, and the layer was put at the interface by hand. The potentials have no explicit long-range electrostatics. PET-MAD's energies favour large dipoles more than r²SCAN's do, so it probably exaggerates differences between layers. The slab's free faces can set its gap. The melt's height is fixed by an assumed volume for each oxide, which the added thickness mostly repeats.", "note": "This is one small glass. Its step scatters from glass to glass by 0.6 to 1.2 V, depending on the layer, so only the mean of many is a prediction. A state's shares are as our DFT code divides it among the atoms, and another division would give other shares.", "caution": "Some of these results are doubtful; see the notes after them.", "zero_of_the_shifts": "The blank only adds HfO₂ to HfO₂, which should shift nothing, yet its vacuum step lies 0.41 ± 0.05 V from that of the stack with no layer, for an unknown cause. So the zero of these shifts is unsure by about that much, and those from the blank were mostly more negative than the measured ones.", "threshold_shift_of_all_cells_V": {"mean": -0.633, "standard_error": 0.089, "cells": 128, "mean_from_the_stack_with_no_layer": -0.223}, "r2SCAN": {"vacuum_step_hafnia_less_silica_eV": -2.214, "slab_gap_eV": 3.333, "highest_filled_state_shares": {"O": 0.95, "Si": 0.04, "Hf": 0.0, "Tb": 0.01}, "lowest_empty_state_shares": {"O": 0.47, "Si": 0.0, "Hf": 0.51, "Tb": 0.02}, "threshold_shift_V": 0.419, "largest_force_left_eV_per_angstrom": 0.098, "dopants": {"Tb": {"effective_coordination_number": 5.2, "oxygen_bond_angstrom": 2.274, "share_of_its_oxygens_on_Si": 0.46, "share_of_its_oxygens_on_Hf": 0.51}}, "Si_O_Si_bridges": 38, "oxygens_on_one_Si": 20, "O_O_bonds": 0}, "structure_from_the_learned_potentials": {"cell_angstrom": [10.5, 10.5, 31.0], "elements": "O O O O O O O O O O Si O O Si O Si O Si Si Si O O Si O Si Si O O O O O O O O O Si Si Si Si O O O O Si Si Si Si O O O O O O Si O Si Si Si O Si Si O O O Si O O O O O O O O O Hf O O Hf O O O O Hf Hf O Hf Hf O O O O O O O Hf Hf Hf O O O Hf O O O O Hf O O O O O Hf Hf O O O O Hf O O O Hf Hf O O Hf Hf O O O Hf O Hf O O Hf Hf O Hf O Hf O O O Tb O O O Tb O O Tb O O O O Tb O O O O O Tb Tb O Tb O Tb Tb O Tb Tb Tb O", "tags": "111111010110011001101100110001111110100000001100101011010100010101000000212212122222111121121111122112211112221212222211212122112222211111212211111111111111111111111111111111", "positions_angstrom": [[0.483, 9.644, 17.291], [2.823, 3.73, 11.275], [9.18, 1.286, 11.819], [0.783, 10.304, 10.842], [9.642, 3.717, 10.844], [10.062, 4.755, 14.493], [4.453, 9.65, 6.931], [7.766, 3.927, 15.671], [8.537, 1.467, 6.482], [9.215, 6.437, 11.272], [2.115, 4.352, 9.958], [7.376, 3.233, 5.169], [0.946, 4.693, 7.171], [2.122, 9.646, 17.624], [5.706, 0.019, 10.675], [6.876, 3.673, 9.093], [5.668, 2.308, 6.694], [0.909, 4.423, 18.722], [9.499, 2.802, 12.153], [7.638, 4.477, 6.21], [7.386, 4.71, 10.191], [6.975, 2.102, 9.581], [7.037, 1.801, 5.954], [3.736, 7.984, 8.99], [0.845, 3.752, 14.271], [10.088, 10.207, 9.74], [4.227, 7.091, 6.583], [0.634, 2.072, 6.762], [2.06, 8.692, 7.064], [6.325, 8.32, 12.117], [0.907, 5.378, 10.373], [3.148, 5.338, 9.146], [0.413, 2.734, 13.02], [4.709, 4.603, 13.088], [8.784, 9.672, 10.627], [10.15, 5.696, 7.195], [8.59, 10.316, 12.183], [1.544, 3.213, 7.5], [5.978, 0.838, 9.341], [6.539, 0.26, 5.577], [0.088, 8.867, 8.897], [5.784, 6.479, 8.56], [7.687, 3.846, 7.708], [4.573, 2.698, 7.82], [5.778, 9.805, 12.127], [4.338, 6.484, 9.448], [0.469, 8.68, 7.315], [9.09, 5.178, 6.07], [4.771, 6.372, 10.949], [5.279, 3.87, 8.735], [4.971, 0.25, 20.058], [10.352, 9.984, 6.539], [3.334, 2.275, 13.354], [8.459, 4.477, 14.292], [9.738, 0.863, 8.669], [3.329, 3.826, 12.829], [5.798, 6.813, 6.952], [9.729, 5.274, 10.263], [4.536, 1.378, 8.776], [9.944, 0.983, 7.069], [3.575, 8.362, 7.401], [7.094, 0.122, 12.884], [6.461, 5.6, 6.123], [1.184, 2.871, 15.6], [6.073, 9.755, 6.794], [4.993, 7.351, 15.21], [9.519, 5.755, 8.688], [6.605, 8.215, 6.642], [3.15, 3.108, 7.159], [6.627, 10.364, 8.21], [1.504, 2.949, 9.088], [10.481, 7.232, 6.798], [4.61, 1.436, 24.013], [6.9, 8.198, 18.68], [1.108, 8.157, 25.403], [1.105, 9.411, 23.82], [9.787, 0.263, 22.146], [6.357, 5.572, 24.303], [2.812, 5.31, 22.167], [1.11, 6.685, 24.015], [6.356, 4.198, 25.773], [8.104, 9.413, 23.82], [9.857, 5.574, 24.303], [4.61, 2.905, 25.405], [2.865, 10.301, 22.017], [1.243, 3.987, 21.711], [8.037, 4.216, 21.61], [9.771, 8.172, 22.325], [8.107, 6.688, 24.013], [9.918, 2.963, 21.611], [2.887, 2.789, 21.54], [1.111, 4.16, 23.823], [1.112, 2.983, 19.523], [6.274, 2.83, 21.414], [6.266, 6.57, 19.527], [0.982, 9.496, 21.698], [0.358, 1.021, 16.176], [2.859, 1.758, 25.83], [2.857, 4.199, 25.781], [7.348, 9.612, 16.509], [8.345, 9.532, 21.65], [9.853, 1.759, 25.83], [2.859, 7.009, 25.831], [6.479, 10.228, 22.177], [6.336, 5.258, 22.204], [9.958, 6.852, 20.842], [9.213, 1.02, 15.266], [6.357, 9.449, 25.778], [8.108, 1.441, 24.004], [4.608, 6.688, 24.011], [9.731, 1.548, 17.968], [9.855, 0.323, 24.304], [4.724, 9.511, 21.613], [6.356, 7.006, 25.83], [9.857, 7.009, 25.829], [4.614, 9.412, 23.818], [4.605, 4.16, 23.822], [2.857, 0.323, 24.303], [2.715, 9.184, 19.07], [9.846, 5.366, 22.235], [1.107, 1.436, 24.02], [9.845, 1.699, 20.016], [4.609, 8.157, 25.403], [8.102, 0.431, 20.003], [2.858, 9.45, 25.772], [8.108, 2.907, 25.399], [4.58, 4.05, 21.704], [1.35, 7.767, 20.867], [8.108, 4.165, 23.817], [6.362, 1.756, 25.828], [8.107, 8.157, 25.404], [9.856, 4.2, 25.774], [6.36, 0.32, 24.302], [9.188, 8.541, 19.988], [10.018, 4.47, 17.924], [8.145, 3.625, 17.701], [6.335, 1.749, 19.666], [6.922, 1.965, 17.677], [1.108, 2.909, 25.407], [8.155, 3.117, 19.751], [2.858, 5.571, 24.308], [9.852, 9.45, 25.775], [4.915, 7.768, 20.785], [8.131, 5.908, 20.37], [5.363, 8.623, 16.978], [4.562, 2.64, 19.201], [6.718, 4.96, 18.158], [4.338, 10.085, 12.825], [3.472, 8.777, 14.423], [1.828, 0.353, 14.772], [9.501, 9.347, 13.053], [5.565, 5.29, 14.885], [7.492, 5.671, 13.795], [1.92, 8.709, 12.901], [4.572, 3.638, 15.99], [2.413, 0.815, 17.514], [2.892, 1.236, 19.78], [0.849, 0.372, 20.204], [4.918, 0.099, 15.609], [4.682, 6.764, 18.149], [8.336, 3.311, 13.162], [0.818, 5.377, 20.102], [3.017, 6.889, 19.704], [3.482, 1.738, 15.547], [2.284, 5.016, 18.126], [6.801, 6.277, 11.635], [2.974, 8.787, 16.563], [4.438, 4.425, 17.977], [2.096, 0.454, 12.564], [4.589, 5.23, 20.124], [0.212, 8.148, 11.773], [8.715, 9.64, 18.133], [7.055, 0.842, 15.409], [2.136, 4.579, 13.734]]}, "structure_after_r2SCAN": {"cell_angstrom": [10.5, 10.5, 31.0], "elements": "O O O O O O O O O O Si O O Si O Si O Si Si Si O O Si O Si Si O O O O O O O O O Si Si Si Si O O O O Si Si Si Si O O O O O O Si O Si Si Si O Si Si O O O Si O O O O O O O O O Hf O O Hf O O O O Hf Hf O Hf Hf O O O O O O O Hf Hf Hf O O O Hf O O O O Hf O O O O O Hf Hf O O O O Hf O O O Hf Hf O O Hf Hf O O O Hf O Hf O O Hf Hf O Hf O Hf O O O Tb O O O Tb O O Tb O O O O Tb O O O O O Tb Tb O Tb O Tb Tb O Tb Tb Tb O", "tags": "111111010110011001101100110001111110100000001100101011010100010101000000212212122222111121121111122112211112221212222211212122112222211111212211111111111111111111111111111111", "positions_angstrom": [[0.528, 9.556, 17.12], [2.9, 3.735, 11.208], [9.204, 1.243, 11.8], [0.78, 10.326, 10.793], [9.67, 3.639, 10.709], [10.169, 4.723, 14.408], [4.453, 9.65, 6.931], [7.867, 3.843, 15.534], [8.537, 1.467, 6.482], [9.223, 6.359, 11.276], [2.133, 4.36, 9.931], [7.376, 3.233, 5.169], [0.946, 4.693, 7.171], [2.159, 9.546, 17.473], [5.715, 0.019, 10.669], [6.876, 3.673, 9.093], [5.668, 2.308, 6.694], [0.966, 4.328, 18.524], [9.558, 2.765, 12.047], [7.638, 4.477, 6.21], [7.4, 4.689, 10.19], [6.972, 2.101, 9.58], [7.037, 1.801, 5.954], [3.736, 7.984, 8.99], [0.933, 3.702, 14.16], [10.076, 10.205, 9.723], [4.227, 7.091, 6.583], [0.634, 2.072, 6.762], [2.06, 8.692, 7.064], [6.388, 8.314, 12.077], [0.919, 5.36, 10.382], [3.138, 5.359, 9.105], [0.487, 2.73, 12.889], [4.837, 4.534, 12.994], [8.783, 9.65, 10.601], [10.15, 5.696, 7.195], [8.624, 10.273, 12.166], [1.544, 3.213, 7.5], [5.978, 0.838, 9.341], [6.539, 0.26, 5.577], [0.088, 8.867, 8.897], [5.784, 6.479, 8.56], [7.687, 3.846, 7.708], [4.573, 2.698, 7.82], [5.825, 9.785, 12.098], [4.334, 6.486, 9.438], [0.469, 8.68, 7.315], [9.09, 5.178, 6.07], [4.744, 6.368, 10.946], [5.279, 3.87, 8.735], [5.032, 0.128, 19.835], [10.352, 9.984, 6.539], [3.426, 2.221, 13.23], [8.568, 4.465, 14.19], [9.738, 0.863, 8.669], [3.438, 3.779, 12.743], [5.798, 6.813, 6.952], [9.742, 5.23, 10.238], [4.536, 1.378, 8.776], [9.944, 0.983, 7.069], [3.575, 8.362, 7.401], [7.128, 0.102, 12.863], [6.461, 5.6, 6.123], [1.245, 2.779, 15.467], [6.073, 9.755, 6.794], [5.05, 7.242, 15.078], [9.519, 5.755, 8.688], [6.605, 8.215, 6.642], [3.15, 3.108, 7.159], [6.627, 10.364, 8.21], [1.504, 2.949, 9.088], [10.481, 7.232, 6.798], [4.652, 1.326, 23.798], [6.96, 8.106, 18.538], [1.149, 8.047, 25.188], [1.147, 9.3, 23.604], [9.816, 0.15, 21.939], [6.398, 5.462, 24.087], [2.858, 5.222, 21.942], [1.152, 6.575, 23.8], [6.398, 4.087, 25.558], [8.146, 9.302, 23.605], [9.899, 5.464, 24.087], [4.651, 2.795, 25.189], [2.905, 10.21, 21.796], [1.296, 3.892, 21.496], [8.09, 4.123, 21.407], [9.793, 8.062, 22.132], [8.149, 6.578, 23.797], [9.979, 2.866, 21.424], [2.925, 2.683, 21.375], [1.152, 4.049, 23.608], [1.168, 2.898, 19.339], [6.34, 2.713, 21.254], [6.322, 6.468, 19.345], [1.019, 9.397, 21.479], [0.413, 0.924, 15.976], [2.901, 1.647, 25.615], [2.899, 4.088, 25.566], [7.385, 9.522, 16.331], [8.38, 9.415, 21.433], [9.894, 1.649, 25.615], [2.901, 6.899, 25.615], [6.515, 10.125, 21.963], [6.383, 5.162, 21.994], [10.012, 6.76, 20.647], [9.253, 0.943, 15.112], [6.398, 9.339, 25.563], [8.15, 1.33, 23.789], [4.649, 6.577, 23.796], [9.771, 1.479, 17.788], [9.897, 0.213, 24.088], [4.762, 9.408, 21.396], [6.398, 6.896, 25.614], [9.899, 6.898, 25.613], [4.655, 9.302, 23.602], [4.646, 4.05, 23.606], [2.899, 0.213, 24.087], [2.739, 9.096, 18.93], [9.9, 5.268, 22.027], [1.148, 1.325, 23.804], [9.89, 1.604, 19.828], [4.651, 8.046, 25.187], [8.15, 0.331, 19.813], [2.899, 9.34, 25.556], [8.149, 2.797, 25.184], [4.634, 3.914, 21.49], [1.403, 7.653, 20.721], [8.149, 4.054, 23.602], [6.404, 1.646, 25.612], [8.148, 8.047, 25.188], [9.898, 4.09, 25.559], [6.401, 0.21, 24.087], [9.279, 8.452, 19.786], [10.071, 4.377, 17.734], [8.215, 3.519, 17.534], [6.392, 1.636, 19.497], [6.978, 1.857, 17.517], [1.149, 2.798, 25.192], [8.2, 3.017, 19.582], [2.9, 5.46, 24.092], [9.894, 9.34, 25.56], [4.967, 7.668, 20.599], [8.187, 5.805, 20.177], [5.403, 8.54, 16.823], [4.627, 2.571, 19.102], [6.78, 4.859, 17.968], [4.386, 10.041, 12.798], [3.475, 8.628, 14.278], [1.869, 0.245, 14.606], [9.525, 9.272, 13.004], [5.687, 5.2, 14.822], [7.606, 5.684, 13.764], [1.976, 8.631, 12.707], [4.72, 3.462, 15.833], [2.464, 0.706, 17.355], [2.944, 1.118, 19.607], [0.875, 0.274, 19.998], [4.95, -0.03, 15.512], [4.746, 6.64, 17.974], [8.414, 3.341, 13.034], [0.875, 5.294, 19.89], [3.06, 6.746, 19.544], [3.545, 1.619, 15.404], [2.341, 4.914, 17.926], [6.801, 6.235, 11.626], [3.0, 8.662, 16.432], [4.497, 4.315, 17.797], [2.213, 0.381, 12.402], [4.657, 5.129, 19.951], [0.212, 8.094, 11.648], [8.784, 9.567, 17.922], [7.065, 0.79, 15.273], [2.255, 4.517, 13.681]]}, "notes_on_the_results": {"known_limit": "Where our DFT code holds a lanthanide's 4f shell in the core, it uses pslibrary's PAW files with an added f projector. That projector was set by agreement with VASP, so a repeat in VASP isn't wholly independent. "}, "run_times": ["melt and quench of 2 cells with the learned potential PET-MAD, 64 runs (174 atoms): 2,714 to 5,619 s each on 4 vCPUs (AMD EPYC, Intel Xeon).", "r²SCAN relaxation in our DFT code, 128 runs (174 atoms): 144 to 793 s each on 16 vCPUs (AMD EPYC, Intel Xeon).", "HSE06 single point in our DFT code, 4 runs (174 atoms): 538 to 1,112 s each on 16 vCPUs (AMD EPYC, Intel Xeon)."]}